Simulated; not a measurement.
{"formula": "ZnBeSe2", "space_group": "Pna2_1", "property": "surface energy and band edges", "of": {"face": "(1 1 0)", "terminations": ["ZnSe, with ZnSe at 0.39 Å beneath it as cut", "Zn, with Se at 0.13 Å beneath it as cut"]}, "method": {"name": "r²SCAN on a slab, with HSE06 for the band edges that are marked so", "program": "dft", "known_error": "In our tests on ten faces, ionisation energies were on average 0.4 eV off in HSE06 and 0.8 in r²SCAN, and up to 1.1 and 1.7 too low (MgO), and seven faces' affinities 0.3 and 0.4 eV off on average, and up to 0.9 and 1.2; the surface energy is untested."}, "notes": ["The cut breaks 6.3 Zn–Se (2.44 to 2.45 Å) and 3.2 Be–Se (2.25 Å) bonds per nm², for the two new faces together.", "The slab's two sides differ, so its energy and stress are their means, and any pair of numbers is in the order of the terminations.", "The slab is bare and stoichiometric. A learned potential (PET-OMat) chose its cut and starting positions, from which r²SCAN relaxed it, with its middle held. A reconstruction may have been missed.", "The remaining notes are on the crystal's structure and ground state.", "The gap in r²SCAN is typically 20 to 30% too narrow, by our tests."], "values": {"mean_surface_energy_J_per_m2": 0.44, "ionisation_energy_eV": [5.93, 6.02], "electron_affinity_eV": [2.76, 2.86], "ionisation_energy_hse06_eV": [6.22, 6.33], "electron_affinity_hse06_eV": [2.58, 2.69], "mean_tensile_surface_stress_averaged_over_directions_N_per_m": 0.2, "outer_atoms_move_out_from_slab_middle_A": [{"Se": 0.12, "Zn": -0.48}, {"Zn": -0.55}]}, "structure": {"cell": {"a": 6.584, "b": 7.651, "c": 6.283}, "sites": [["Zn", "4a", 0.0872, 0.1239, 0], ["Be", "4a", 0.0776, 0.6255, 0.0015], ["Se", "4a", 0.0683, 0.6108, 0.6435], ["Se", "4a", 0.0976, 0.1392, 0.6108]], "relaxed_in": "r²SCAN", "starting_structure": "a calculated one from the Alexandria database", "slab": {"atoms": 80, "thickness_A": 25.0, "surface_cell": {"a": 6.28, "b": 10.09, "gamma": 90.0}}}, "ground_state": {"method": "r²SCAN", "program": "dft", "energy_above_hull_meV_per_atom": 13, "magnetic_order": "none"}, "notes_on_the_results": {"notes": ["Another cut of this face gives 0.43 J/m², as the mean of its two sides."]}, "run_times": {"this_property": ["The learned potential PET-OMat, first guess at the structure, which DFT may not use (16 atoms): 16 s on 4 vCPUs (AMD EPYC).", "The learned potential PET-OMat, screening and relaxations of candidate slabs, 3 runs (at most 128 atoms): from 43 s (1 face) to 6.5 min (13 faces) on 16 vCPUs (AMD EPYC), summing to 8.8 min.", "r²SCAN relaxation in a fixed cell, 10 runs (cell with vacuum): from 18 s (32 atoms, 9 k-points, 4 steps) to 61 s (80 atoms, 6 k-points, 4 steps) on 16 vCPUs (AMD EPYC), summing to 5.6 min.", "r²SCAN single point, 14 runs (cell with vacuum): from 15 s (48 atoms, 4 k-points) to 66 s (80 atoms, 8 k-points) on 16 vCPUs (AMD EPYC), summing to 7.4 min.", "r²SCAN single point, 6 runs: from 18 s (16 atoms, 48 k-points) to 28 s (32 atoms, 4 k-points, cell with vacuum) on 4 vCPUs (AMD EPYC), summing to 2.3 min.", "r²SCAN single point with band energies, 5 runs (cell with vacuum): from 58 s (48 atoms, 12 k-points, bands at 20 k-points) to 2.4 min (80 atoms, 8 k-points, bands at 17 k-points) on 16 vCPUs (AMD EPYC), summing to 8.0 min.", "r²SCAN single point with band energies, 2 runs (16 atoms, bands at 1 k-point): 14 s (3×3×3 k-mesh) and 16 s (36 k-points) on 4 vCPUs (AMD EPYC).", "HSE06 single point with band energies (16 atoms, 3×3×3 k-mesh, bands at 3 k-points): 33 s on 16 vCPUs (AMD EPYC).", "HSE06 single point, 5 runs (4 k-points, cell with vacuum): from 29 s (32 atoms) to 75 s (48 atoms) on 16 vCPUs (AMD EPYC), summing to 4.1 min.", "Together these used 9.4 vCPU-hours.", "These runs were for 5 cuts of its faces together."]}}